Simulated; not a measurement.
{"reaction": "Y(vinyl)Cl2 → YCl2 + vinyl", "what": "Loss of vinyl from dichloro(vinyl)yttrium as a radical, in the gas", "ligands": {"vinyl": "vinyl"}, "about": "Each species is calculated as one uncharged molecule in vacuum, in its lowest form found, whatever its form in a real solid, liquid or vapour. Molecules are chosen to fill series, and some have never been made.", "series": ["Loss of vinyl from M(vinyl)Cl2 as a radical, in the gas", "Loss of X from YCl2X as a radical, in the gas", "Loss of vinyl from Y(vinyl)Z2 as a radical, in the gas"], "method": {"program": "The DFT code, in Gaussian basis sets, with all electrons and scalar relativity (X2C).", "structures": "Shapes, conformers and spins were searched with the learned potential OrbMol-v2. The lowest few of each spin were then relaxed in PBE0-D3(BJ), which also gave the harmonic vibrations. That used x2c-TZVPPall on C and H, and the energies' basis on other atoms.", "energies": "Single points on those structures, each with a search for lower electronic states, in x2c-TZVPPall (quadruple zeta from K on) with added diffuse functions, and with no counterpoise correction. Open shells are unrestricted, and so is a singlet where that lowers it. Each species has the spin that is lowest in ωB97M-V, which is the main method. ωB97M(2) is a double hybrid. Its second-order term can fail badly for a partly filled d shell, above all in the first row.", "CCSD(T)": "On restricted Hartree–Fock orbitals, in x2c-TZVPPall, plus MP2's change on going to x2c-QZVPPall with added diffuse functions. Hf to Hg instead have cc-pwCVTZ-PP and cc-pwCVQZ-PP, with core potentials. The valence is correlated, with any shells just under it, and the rest is frozen. It isn't extrapolated to a complete basis.", "thermal_terms": "An ideal gas at 1 bar, of rigid rotors with PBE0-D3(BJ)'s unscaled harmonic vibrations. The entropy of modes under about 100 cm⁻¹ is damped by Grimme's formula. Only one conformer counts, so entropies and free energies of floppy molecules are rough. All the methods share these terms, and the spin–orbit shift.", "charges_and_bond_orders": "Intrinsic charges and spin populations come from the DFT code's own form of intrinsic atomic orbitals, and bond orders are Wiberg–Mayer indices in similar orbitals.", "spin_orbit_coupling": "Its shift is that of self-consistent two-component PBE0, in a triple-zeta basis with spin–orbit core potentials on heavy atoms. A light degenerate radical has its first-order lowering instead, and a free F, Cl or Br atom has its hydride's shift plus that lowering (an atom's from the DFT code's built-in PBE atom)."}, "check_against_measurements": "This reaction counts as unchecked, as the check had too few cases like it. On 30 measured transition metals' bond enthalpies (nearly all to F, Cl or methyl, and none of them to Zr or Hf), ωB97M-V is off by a mean of 18 kJ/mol (4.8%), and passes the marks that were set beforehand.", "check_of_the_search": "Of 139 random reactions that were searched again, with 2.5 times the effort and other random starts, 0 of 263 species and 2 of 32 saddles came out over 4 kJ/mol lower. The largest fall in a barrier was 41 kJ/mol (13%). The reaction enthalpies moved by a mean of 0.1 kJ/mol (0.04%). That leaves out 1 whose repeat hadn't ended.", "products_less_reactants": {"enthalpy_at_298_K_kJ_per_mol": {"ωB97M-V": 349.1, "PBE0-D3(BJ)": 330.4, "r²SCAN-D4": 323.7, "ωB97M(2)": 339.5, "CCSD(T)": 343.6}, "agreement": "The 5 values agree on its sign. They span 25 kJ/mol, or 7% of ωB97M-V's.", "its_parts_kJ_per_mol": {"ωB97M-V electronic energy": 357.1, "spin–orbit shift": 0.0, "PBE0-D3(BJ) zero-point energy": -9.2, "heating to 298 K": 1.1}, "PBE0-D3(BJ)_entropy_at_298_K_J_per_mol_K": 160, "ωB97M-V_Gibbs_energy_at_1_bar_kJ_per_mol": {"298 K": 301, "500 K": 267, "700 K": 233}, "D3(BJ)_dispersion's_part_of_PBE0's_value_kJ_per_mol": 5.5}, "the_broken_bond_in_PBE0-D3(BJ)": {"ligand": "vinyl", "distances_Å": {"Y–C": 2.265}, "bond_order": 0.74, "relaxed_force_constant_N_per_m": 195, "ligand's_intrinsic_charge_e": -0.35, "ligand's_Bader_charge_e": -0.61, "electronic_energy_to_part_the_unrelaxed_fragments_kJ_per_mol": 367, "their_relaxation_afterwards_kJ_per_mol": {"the rest": -2, "the ligand": -28}}, "ceilings_on_the_rate": {"method": "A rough ceiling, as no path was searched: the equilibrium constant, times the rate at which the two products would rejoin if every collision of hard spheres 5 Å across did so, and at most kT/h. A barrier to rejoining, a change of spin or the need to line up makes the real rate lower, perhaps by powers of ten. It's the forward rate alone, in the high-pressure limit, so a small molecule at a reactor's pressure can be far slower, and a surface far faster. The rates aren't checked against measurements, and an error of 10 kJ/mol changes one 8-fold at 300 °C. The methods share their entropies, whose error can be tenfold too, and isn't in the spread.", "200 °C": {"log10_of_the_rate_per_s": {"ωB97M-V": -20.1, "PBE0-D3(BJ)": -18.0, "r²SCAN-D4": -17.3, "ωB97M(2)": -19.0, "CCSD(T)": -19.5}, "spread_across_methods_in_powers_of_ten": 2.8, "in_ωB97M-V": {"set_by": "the products' parting", "ΔH_kJ_per_mol": 347, "log10_of_the_prefactor_of_exp(−ΔH/RT)_per_s": 18.3}}, "300 °C": {"log10_of_the_rate_per_s": {"ωB97M-V": -13.3, "PBE0-D3(BJ)": -11.6, "r²SCAN-D4": -11.0, "ωB97M(2)": -12.5, "CCSD(T)": -12.8}, "spread_across_methods_in_powers_of_ten": 2.3, "in_ωB97M-V": {"set_by": "the products' parting", "ΔH_kJ_per_mol": 346, "log10_of_the_prefactor_of_exp(−ΔH/RT)_per_s": 18.2}}, "400 °C": {"log10_of_the_rate_per_s": {"ωB97M-V": -8.6, "PBE0-D3(BJ)": -7.2, "r²SCAN-D4": -6.6, "ωB97M(2)": -7.9, "CCSD(T)": -8.2}, "spread_across_methods_in_powers_of_ten": 2.0, "in_ωB97M-V": {"set_by": "the products' parting", "ΔH_kJ_per_mol": 345, "log10_of_the_prefactor_of_exp(−ΔH/RT)_per_s": 18.2}}}, "species": [{"species": "Y(vinyl)Cl2", "name": "dichloro(vinyl)yttrium", "formula": "C2H3Cl2Y", "spin": "singlet", "starts_relaxed": {"by the learned potential": 32, "by DFT, until clearly higher": 3}, "in_PBE0-D3(BJ)": {"bonds_to_the_centre": [{"ligand": "vinyl", "count": 1, "distances_Å": {"Y–C": 2.265}, "bond_order": 0.74, "relaxed_force_constant_N_per_m": 195, "ligand's_intrinsic_charge_e": -0.35}, {"ligand": "Cl", "count": 2, "distances_Å": {"Y–Cl": 2.453}, "bond_order": 0.91, "relaxed_force_constant_N_per_m": 179, "ligand's_intrinsic_charge_e": -0.46}], "angles_degrees": {"C–Y–Cl": [118], "Cl–Y–Cl": [123]}, "centre's_charge_e": {"intrinsic": 1.27, "Bader": 2.1}, "dipole_moment_D": 3.33, "highest_filled_level_eV": -7.84, "orbital_gap_eV": 5.62, "zero_point_energy_kJ_per_mol": 110.1, "entropy_at_298_K_J_per_mol_K": 383, "strongest_harmonic_infrared_bands_[cm⁻¹,km/mol]": [[343, 75], [380, 156], [532, 60], [914, 48], [2804, 105]], "atoms_Å": "Y 0.000 0.000 0.000; C -2.319 0.377 1.117; C -1.218 0.799 1.735; H -3.354 0.455 1.444; H -2.297 -0.141 0.124; H -1.340 1.291 2.695; Cl 0.661 1.588 -1.749; Cl 1.004 -2.224 0.249"}}, {"species": "YCl2", "name": "yttrium dichloride", "formula": "Cl2Y", "spin": "doublet", "⟨S²⟩_in_ωB97M-V": 0.75, "starts_relaxed": {"by the learned potential": 8, "by DFT, until clearly higher": 3}, "in_PBE0-D3(BJ)": {"bonds_to_the_centre": [{"ligand": "Cl", "count": 2, "distances_Å": {"Y–Cl": 2.416}, "bond_order": 1.0, "relaxed_force_constant_N_per_m": 193, "ligand's_intrinsic_charge_e": -0.42}], "angles_degrees": {"Cl–Y–Cl": [125]}, "centre's_charge_e": {"intrinsic": 0.84, "Bader": 1.48}, "centre's_intrinsic_spin_population": 1.0, "dipole_moment_D": 3.05, "highest_filled_level_eV": -5.04, "orbital_gap_eV": 2.55, "zero_point_energy_kJ_per_mol": 4.7, "entropy_at_298_K_J_per_mol_K": 309, "strongest_harmonic_infrared_bands_[cm⁻¹,km/mol]": [[350, 23], [376, 106]], "atoms_Å": "Y 0.000 0.000 0.000; Cl 2.415 -0.073 0.029; Cl -1.364 0.538 -1.920"}}, {"species": "vinyl", "name": "vinyl radical", "formula": "C2H3", "smiles": "[CH]=C", "spin": "doublet", "⟨S²⟩_in_ωB97M-V": 0.762}], "run_times": ["search over shapes, conformers and spins, with the learned potential OrbMol-v2, 3 runs (3 to 8 atoms): 12 to 51 s each on 4 vCPUs (AMD EPYC).", "PBE0-D3(BJ) relaxations and vibrations, in the DFT code, 3 runs (3 to 8 atoms): 19 to 355 s each on 4 vCPUs (AMD EPYC).", "single points in four functionals, with PBE0's charges and bond orders, in the DFT code, 3 runs (3 to 8 atoms): 16 to 97 s each on 4 vCPUs (AMD EPYC).", "PBE0 single points without and with spin–orbit coupling, in the DFT code, 3 runs (3 to 8 atoms): 5 to 21 s each on 4 vCPUs (AMD EPYC).", "CCSD(T) in a triple-zeta basis, and MP2 in a quadruple-zeta one, in the DFT code (8 atoms): 34 s on 16 vCPUs (AMD EPYC).", "CCSD(T) in a triple-zeta basis, and MP2 in a quadruple-zeta one, in the DFT code (3 atoms): 43 s on 8 vCPUs (AMD EPYC).", "CCSD(T) in a triple-zeta basis, and MP2 in a quadruple-zeta one, in the DFT code (5 atoms): 8 s on 4 vCPUs (AMD EPYC).", "PBE0-D3(BJ) single points of the two unrelaxed fragments, in the DFT code (3 atoms): 14 s on 4 vCPUs (AMD EPYC)."]}